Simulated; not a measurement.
{"formula": "La2Cu3", "space_group": "Cmce", "property": "plasma frequency and Fermi velocity", "method": {"name": "r²SCAN", "program": "The DFT code and BoltzTraP2 26.3.1", "known_error": "In our tests on 28 metals, its plasma frequencies missed the measured ones by 13% in the median and were mostly too high, most of all in the magnets Fe and FeSn, at 1.7 and 2.6 times the measured."}, "notes": ["BoltzTraP2 interpolated the bands from 1225 irreducible k-points. The sums over the Fermi surface are at 300 K, without spin–orbit coupling. The plasma frequency is Drude's, unscreened. All electrons are taken to have one mean free path λ, which isn't calculated. Correlations that make electrons heavier are left out."], "structure": {"cell": {"a": 5.056, "b": 10.025, "c": 8.253}, "sites": [["La", "8f", 0, 0.16, 0.3979], ["Cu", "4a", 0, 0, 0], ["Cu", "8e", 0.25, 0.4086, 0.25]], "relaxed_in": "r²SCAN", "starting_structure": "a calculated one from the Alexandria database"}, "values": {"plasma_frequency_eV": 3.13, "rms_fermi_velocity_1e5_m_per_s": 3.35, "resistivity_times_mean_free_path_1e-16_ohm_m2": 17.7, "lowest_plasma_frequency_eV": 2.71, "highest_plasma_frequency_eV": 3.81, "resistivity_times_mean_free_path_along_best_axis_1e-16_ohm_m2": 13.0, "resistivity_times_mean_free_path_along_worst_axis_1e-16_ohm_m2": 22.4}, "ground_state": {"method": "r²SCAN", "program": "dft", "energy_above_hull_meV_per_atom": 52, "magnetic_order": "none"}, "notes_on_the_results": {"notes": ["The plasma frequency is 3.81 eV along a, 2.75 along b and 2.71 along c, with a root mean square of 3.13. On their own k-mesh, these sums have 0.70 states per eV and atom at the Fermi level.", "The resistivity times λ is 13.0 × 10⁻¹⁶ Ω m² along a, 20.9 along b and 22.4 along c, with a harmonic mean of 17.7.", "The remaining notes are on the crystal's structure and ground state.", "Another structure of this formula, one from Alexandria in space group Cmcm, lies 44 meV per atom below the crystal."]}, "run_times": {"this_property": ["r²SCAN single point with band energies, 8 runs (10 atoms, 240 k-points): from 14 s (bands at 75 k-points) to 67 s (bands at 320 k-points) on 16 vCPUs, summing to 4.3 min.", "BoltzTraP2, band interpolation and Boltzmann transport, 4 runs (10 atoms, 8 bands): from 3 s (75 irreducible k-points) to 9 s (1,225 irreducible k-points) on 4 vCPUs (AMD EPYC), summing to 20 s.", "Together these used 70 vCPU-minutes."]}}